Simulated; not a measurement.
{"material": "amorphous SiO₂/largely crystalline HfO₂ with an oxide layer of 75% Nb and 25% La", "family": "dipole layers between amorphous silica and largely crystalline hafnia", "design": {"dopant": "Nb", "codopant": "La", "share": 25}, "added_cations_1e14_per_cm2": {"La": 1.81, "Nb": 5.44}, "method": "Learned potentials made this structure. NEP89 quenched the two films, and PET-MAD relaxed them, and then, with every mass set to 25 u, melted the middle of the stack at 5000 K, held it at 3200 K for 4.5 ps, cooled it to 1400 K in 9 ps and then to 100 K, and relaxed it. r²SCAN at 500 eV (PAW, Γ point, dipole correction) then relaxed it for up to 12 steps, towards 0.12 eV/Å. Atoms tagged 0 stayed where the potentials put them, and those tagged 2 moved as one body. The undoped stacks' and crystalline oxides' values were calculated beforehand in the DFT code, with the same PAW files. A threshold shift is the vacuum step of a blank, which is the same stack with a layer of HfO₂, less this stack's.", "check_against_measurements": "This method missed its check: for six elements, differences between mean shifts were 0.32 V off, where 0.25 was allowed and predicting no change gives 0.44. That supports a large change's direction, and not its size. The other quantities are unchecked. No measured shift was compared for Nb.", "limits": "There is no silicon channel, gate metal or fixed charge, and the layer was put at the interface by hand. The potentials have no explicit long-range electrostatics. PET-MAD's energies favour large dipoles more than r²SCAN's do, so it probably exaggerates differences between layers. The slab's free faces can set its gap. The melt's height is fixed by an assumed volume for each oxide, which the added thickness mostly repeats.", "note": "This is one small glass. Its step scatters from glass to glass by 0.6 to 1.2 V, depending on the layer, so only the mean of many is a prediction. A state's shares are as the DFT code divides it among the atoms, and another division would give other shares.", "zero_of_the_shifts": "The blank only adds HfO₂ to HfO₂, which should shift nothing, yet its vacuum step lies 0.26 ± 0.05 V from that of the stack with no layer, for an unknown cause. So the zero of these shifts is unsure by about that much, and those from the blank were mostly more negative than the measured ones. This layer's mean shift is negative from the blank and positive from the stack with no layer, so the calculation doesn't show which way it moves a threshold.", "threshold_shift_of_all_cells_V": {"mean": -0.256, "standard_error": 0.071, "cells": 127, "mean_from_the_stack_with_no_layer": 0.009}, "r2SCAN": {"vacuum_step_hafnia_less_silica_eV": 0.199, "slab_gap_eV": 2.235, "highest_filled_state_shares": {"O": 0.95, "Si": 0.0, "Hf": 0.05, "Nb": 0.0, "La": 0.0}, "lowest_empty_state_shares": {"O": 0.32, "Si": 0.01, "Hf": 0.01, "Nb": 0.66, "La": 0.01}, "threshold_shift_V": -1.791, "largest_force_left_eV_per_angstrom": 0.211, "dopants": {"La": {"effective_coordination_number": 4.89, "oxygen_bond_angstrom": 2.389, "share_of_its_oxygens_on_Si": 0.18, "share_of_its_oxygens_on_Hf": 0.45}, "Nb": {"effective_coordination_number": 4.67, "oxygen_bond_angstrom": 1.921, "share_of_its_oxygens_on_Si": 0.35, "share_of_its_oxygens_on_Hf": 0.5}}, "Si_O_Si_bridges": 43, "oxygens_on_one_Si": 10, "O_O_bonds": 0}, "structure_from_the_learned_potentials": {"cell_angstrom": [10.5, 10.5, 30.0], "elements": "O O O Si O Si O Si O O O Si Si O Si O Si O O Si O O O Si Si O O O Si Si O Si O Si O Si O Si O Si O O Si O Si O O O O Si O O O O O O O O O O Si O Si O Si O O O O O Si O O O O O Hf O Hf Hf Hf Hf O O O O Hf O O Hf O O Hf O O Hf O O Hf O O O Hf O O O O Hf O Hf Hf O O O Hf O Hf O Hf O Hf O O Hf O O O O O O O O O O Hf Hf O Hf O Hf O O Hf O Nb O O Nb Nb Nb O O O O O La O O Nb Nb O O O O O O O O O La", "tags": "00010110010111000001011011011100011010101001101101001010110000110101000111112111221121212222221222112111212122122211121211122221211211212212211211111111111111111111111111", "positions_angstrom": [[5.747, 2.725, 7.84], [1.735, 3.892, 5.871], [0.318, 4.396, 8.018], [6.152, 3.174, 9.34], [6.294, 5.914, 7.7], [4.702, 4.11, 11.832], [1.778, 3.526, 9.939], [0.259, 4.372, 6.39], [9.318, 0.576, 5.61], [5.133, 5.392, 12.664], [5.131, 6.697, 5.604], [9.852, 8.564, 11.366], [0.955, 4.861, 9.461], [1.152, 1.862, 11.959], [8.843, 1.992, 6.27], [10.344, 5.91, 5.987], [7.461, 5.685, 8.802], [9.013, 8.357, 6.249], [1.593, 8.544, 7.974], [6.978, 8.076, 10.655], [6.5, 4.325, 5.649], [5.805, 8.891, 9.861], [10.289, 9.946, 12.182], [5.953, 2.95, 6.251], [1.769, 7.828, 9.41], [6.623, 8.068, 12.242], [3.918, 0.04, 8.836], [0.07, 5.278, 10.78], [0.108, 5.801, 12.368], [4.33, 8.966, 9.166], [9.634, 3.344, 5.78], [9.035, 6.769, 6.451], [1.346, 0.962, 8.642], [2.345, 2.668, 11.172], [3.577, 1.637, 10.904], [6.416, 5.857, 6.07], [0.526, 8.283, 10.312], [2.049, 9.017, 6.491], [6.193, 1.78, 10.201], [10.226, 0.905, 8.673], [7.131, 6.553, 10.125], [4.352, 7.884, 7.943], [3.193, 3.701, 6.599], [1.84, 6.214, 9.219], [7.149, 0.794, 15.834], [0.735, 9.336, 5.634], [3.132, 8.388, 10.123], [5.375, 2.746, 12.446], [9.304, 1.963, 7.839], [5.144, 1.485, 11.426], [8.743, 6.346, 8.024], [9.842, 10.011, 7.946], [1.458, 6.041, 13.214], [4.4, 3.028, 5.686], [8.437, 8.802, 10.604], [3.531, 5.275, 7.08], [5.088, 4.112, 10.229], [3.071, 3.819, 12.128], [7.236, 1.981, 5.935], [2.794, 10.474, 6.598], [9.833, 9.723, 6.346], [7.792, 6.409, 5.496], [10.22, 1.04, 11.76], [9.088, 1.825, 12.621], [3.943, 6.858, 6.706], [9.797, 1.066, 10.212], [7.516, 4.09, 9.119], [9.81, 7.271, 12.363], [2.828, 7.73, 5.893], [3.059, 2.506, 7.721], [2.815, 0.906, 7.951], [5.377, 0.1, 12.205], [0.364, 10.151, 15.512], [9.264, 8.54, 20.891], [3.405, 0.031, 15.064], [7.406, 2.183, 14.998], [0.39, 5.645, 24.074], [8.874, 5.743, 17.397], [5.697, 3.242, 17.22], [7.453, 9.247, 20.319], [2.141, 8.31, 22.969], [7.389, 5.646, 24.074], [8.835, 3.191, 20.748], [3.934, 5.8, 20.258], [7.391, 6.898, 22.49], [2.015, 0.173, 20.347], [9.14, 8.309, 22.972], [3.674, 10.161, 17.968], [7.388, 4.174, 22.686], [5.637, 3.058, 22.976], [0.389, 9.424, 22.686], [9.138, 4.498, 24.501], [7.391, 0.394, 24.08], [7.388, 1.647, 22.498], [10.107, 2.79, 15.2], [0.39, 0.393, 24.08], [5.644, 9.746, 24.501], [2.14, 4.496, 24.503], [0.453, 9.466, 20.089], [0.103, 0.189, 18.137], [7.392, 9.427, 22.682], [6.46, 4.864, 16.288], [5.615, 6.69, 19.714], [4.429, 4.433, 18.154], [5.634, 1.69, 24.452], [9.973, 3.062, 17.978], [2.138, 6.938, 24.441], [1.635, 5.985, 20.538], [5.639, 6.941, 24.444], [3.888, 5.646, 24.072], [7.309, 1.863, 20.318], [3.886, 4.172, 22.684], [9.138, 9.745, 24.504], [9.141, 1.688, 24.452], [8.752, 4.383, 19.16], [8.567, 0.356, 19.922], [3.974, 3.782, 20.08], [2.137, 1.686, 24.454], [7.226, 6.914, 17.076], [5.637, 4.5, 24.498], [0.332, 6.336, 17.558], [5.657, 8.294, 20.861], [0.109, 7.6, 15.956], [2.137, 3.055, 22.978], [0.389, 6.897, 22.488], [3.89, 6.898, 22.488], [2.142, 9.744, 24.499], [4.05, 5.314, 15.183], [9.142, 6.939, 24.446], [5.877, 1.095, 16.825], [5.946, 0.287, 20.22], [0.389, 1.646, 22.496], [7.398, 4.518, 13.857], [1.758, 8.049, 20.735], [9.138, 3.058, 22.977], [3.464, 6.136, 17.052], [3.886, 1.647, 22.496], [5.642, 8.31, 22.969], [10.404, 5.557, 19.565], [3.892, 0.393, 24.079], [3.894, 9.426, 22.685], [8.613, 0.569, 16.553], [3.896, 0.322, 19.813], [0.39, 4.173, 22.686], [3.604, 0.956, 16.552], [9.903, 4.537, 13.154], [2.874, 7.742, 16.216], [9.876, 9.216, 16.767], [5.851, 5.498, 14.492], [10.444, 1.667, 16.953], [1.805, 1.847, 16.612], [4.161, 2.727, 15.924], [8.19, 8.483, 16.384], [0.058, 8.248, 18.398], [2.119, 6.322, 18.604], [2.046, 3.956, 14.676], [7.243, 2.902, 18.528], [2.133, 3.946, 20.787], [5.683, 9.171, 13.449], [8.748, 3.167, 13.95], [6.643, 10.123, 14.808], [5.212, 6.983, 17.75], [4.13, 8.372, 13.587], [3.996, 2.063, 18.906], [6.356, 7.176, 14.976], [5.658, 3.076, 20.881], [1.575, 5.166, 16.412], [7.265, 8.017, 18.796], [7.093, 5.453, 19.455], [1.848, 8.4, 14.46]]}, "structure_after_r2SCAN": {"cell_angstrom": [10.5, 10.5, 30.0], "elements": "O O O Si O Si O Si O O O Si Si O Si O Si O O Si O O O Si Si O O O Si Si O Si O Si O Si O Si O Si O O Si O Si O O O O Si O O O O O O O O O O Si O Si O Si O O O O O Si O O O O O Hf O Hf Hf Hf Hf O O O O Hf O O Hf O O Hf O O Hf O O Hf O O O Hf O O O O Hf O Hf Hf O O O Hf O Hf O Hf O Hf O O Hf O O O O O O O O O O Hf Hf O Hf O Hf O O Hf O Nb O O Nb Nb Nb O O O O O La O O Nb Nb O O O O O O O O O La", "tags": "00010110010111000001011011011100011010101001101101001010110000110101000111112111221121212222221222112111212122122211121211122221211211212212211211111111111111111111111111", "positions_angstrom": [[5.747, 2.725, 7.84], [1.735, 3.892, 5.871], [0.318, 4.396, 8.018], [6.131, 3.21, 9.323], [6.294, 5.914, 7.7], [4.615, 4.175, 11.727], [1.692, 3.536, 9.969], [0.259, 4.372, 6.39], [9.318, 0.576, 5.61], [4.925, 5.568, 12.414], [5.131, 6.697, 5.604], [9.794, 8.626, 11.317], [0.904, 4.877, 9.458], [1.067, 1.878, 11.98], [8.843, 1.992, 6.27], [10.344, 5.91, 5.987], [7.461, 5.685, 8.802], [9.013, 8.357, 6.249], [1.593, 8.544, 7.974], [6.939, 8.099, 10.643], [6.5, 4.325, 5.649], [5.81, 8.906, 9.793], [10.192, 9.999, 12.182], [5.953, 2.95, 6.251], [1.752, 7.848, 9.426], [6.522, 8.088, 12.2], [3.918, 0.04, 8.836], [-0.139, 5.318, 10.621], [-0.092, 5.803, 12.213], [4.326, 8.969, 9.161], [9.634, 3.344, 5.78], [9.035, 6.769, 6.451], [1.346, 0.962, 8.642], [2.284, 2.658, 11.184], [3.53, 1.638, 10.91], [6.416, 5.857, 6.07], [0.511, 8.374, 10.297], [2.049, 9.017, 6.491], [6.184, 1.829, 10.165], [10.226, 0.905, 8.673], [7.13, 6.571, 10.111], [4.352, 7.884, 7.943], [3.193, 3.701, 6.599], [1.808, 6.229, 9.264], [6.796, 1.127, 15.79], [0.735, 9.336, 5.634], [3.128, 8.393, 10.113], [5.363, 2.855, 12.354], [9.304, 1.963, 7.839], [5.135, 1.543, 11.388], [8.743, 6.346, 8.024], [9.842, 10.011, 7.946], [1.283, 5.812, 12.998], [4.4, 3.028, 5.686], [8.387, 8.854, 10.554], [3.531, 5.275, 7.08], [5.014, 4.144, 10.122], [3.027, 3.806, 12.101], [7.236, 1.981, 5.935], [2.794, 10.474, 6.598], [9.833, 9.723, 6.346], [7.792, 6.409, 5.496], [10.096, 1.11, 11.775], [8.93, 1.88, 12.598], [3.943, 6.858, 6.706], [9.772, 1.089, 10.199], [7.516, 4.09, 9.119], [9.73, 7.322, 12.277], [2.828, 7.73, 5.893], [3.059, 2.506, 7.721], [2.815, 0.906, 7.951], [5.486, 0.177, 12.099], [0.057, 10.719, 15.387], [8.753, 9.113, 20.525], [3.005, 0.36, 15.226], [6.969, 2.609, 15.056], [-0.106, 6.193, 23.682], [8.694, 6.102, 16.983], [5.527, 3.659, 16.723], [6.957, 9.871, 19.977], [1.645, 8.858, 22.578], [6.893, 6.194, 23.682], [8.402, 3.738, 20.416], [3.655, 6.206, 19.826], [6.894, 7.446, 22.099], [1.507, 0.658, 20.234], [8.643, 8.857, 22.581], [3.371, 10.41, 18.025], [6.891, 4.722, 22.295], [5.14, 3.606, 22.585], [-0.108, 9.972, 22.295], [8.642, 5.046, 24.11], [6.894, 0.942, 23.688], [6.891, 2.196, 22.107], [9.744, 3.091, 15.05], [-0.107, 0.941, 23.689], [5.148, 10.294, 24.11], [1.643, 5.044, 24.112], [0.012, 9.94, 19.832], [-0.228, 0.562, 17.981], [6.896, 9.975, 22.291], [6.298, 5.364, 15.993], [5.336, 7.16, 19.499], [4.137, 4.674, 17.735], [5.138, 2.238, 24.061], [9.688, 3.444, 17.759], [1.641, 7.486, 24.05], [1.349, 6.494, 20.171], [5.143, 7.489, 24.052], [3.392, 6.194, 23.681], [6.864, 2.44, 19.953], [3.39, 4.721, 22.292], [8.641, 10.293, 24.113], [8.644, 2.236, 24.061], [8.521, 4.851, 18.788], [8.054, 0.933, 19.487], [3.53, 4.156, 19.631], [1.64, 2.234, 24.063], [6.975, 7.256, 16.953], [5.14, 5.048, 24.107], [0.09, 6.768, 17.173], [5.106, 8.884, 20.461], [-0.073, 8.112, 15.644], [1.641, 3.604, 22.587], [-0.107, 7.445, 22.097], [3.393, 7.446, 22.097], [1.645, 10.292, 24.108], [3.928, 5.577, 14.946], [8.645, 7.487, 24.054], [5.561, 1.421, 16.837], [5.493, 0.901, 20.082], [-0.107, 2.194, 22.105], [7.095, 4.757, 13.651], [1.372, 8.553, 20.401], [8.641, 3.606, 22.586], [3.22, 6.498, 16.821], [3.39, 2.195, 22.105], [5.146, 8.858, 22.578], [10.14, 6.026, 19.197], [3.395, 0.941, 23.688], [3.398, 9.974, 22.294], [8.272, 0.869, 16.418], [3.43, 0.646, 19.893], [-0.107, 4.721, 22.295], [3.36, 1.282, 16.7], [9.483, 4.64, 12.894], [2.724, 8.046, 15.844], [9.534, 9.619, 16.548], [5.64, 5.904, 14.21], [10.207, 2.023, 16.78], [1.546, 2.268, 16.566], [3.909, 2.946, 15.692], [7.949, 8.764, 16.1], [-0.339, 8.633, 18.114], [1.838, 6.874, 18.269], [1.964, 4.096, 14.587], [6.921, 3.451, 18.163], [1.716, 4.464, 20.404], [5.605, 9.268, 13.44], [8.418, 3.361, 13.791], [6.289, 10.501, 14.737], [4.932, 7.317, 17.535], [3.908, 8.852, 13.366], [3.372, 2.312, 18.776], [6.044, 7.646, 14.739], [5.224, 3.67, 20.481], [1.375, 5.512, 16.172], [6.848, 8.599, 18.494], [6.918, 6.086, 18.9], [1.647, 9.093, 14.33]]}, "run_times": ["melt and quench of 2 cells with the learned potential PET-MAD, 64 runs (170 atoms): 2,543 to 5,488 s each on 4 vCPUs (AMD EPYC, Intel Xeon).", "r²SCAN relaxation, 128 runs (170 atoms): 110 to 845 s each on 16 vCPUs (AMD EPYC, Intel Xeon).", "HSE06 single point, 4 runs (170 atoms): 463 to 545 s each on 16 vCPUs (AMD EPYC)."]}